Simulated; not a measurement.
{"formula": "LaY3Cu2", "space_group": "P4/mmm", "property": "orbital make-up of the electronic states", "method": {"name": "r²SCAN, with Löwdin's projections of the states", "program": "our DFT code", "known_error": "In our tests on 61 crystals, our DFT code and VASP agreed within 0.05 eV on a centre and 1 point on a share nine times in ten, but another choice of orbitals often changes a share by 10 to 60% of itself, and typically moves a centre by 0.1 eV, or by 0.3 for an early metal's d and 0.7 for a metal's p."}, "notes": ["Our DFT code projects the states on free atoms' orbitals, made orthogonal by Löwdin's method, and our own script averages over energy, so counts and shares are approximate.", "A shell's centre is the mean energy of the middle 80% of its filled states, over all its element's atoms, and its marks are the means around their 10% and 90% points. Its count includes its share of the bonds, so a formally empty shell has one too.", "Energies are from the Fermi level, and states are counted down to −12 eV, or −17 for La 5d and Y 4d. A shell may have gaps between its marks, so its centre is a mean and needn't be a level. Weight in a distant band can pull a mark far out, and the centre too.", "Densities of states are of both spins, and are converged to about 5%, except beside narrow peaks and in dips. Those at the Fermi level are averaged over about 0.1 eV, so beside a steep edge they take in its tail.", "The rest of the states lies in shells that aren't named, such as most elements' outer s, or in no orbital, as between the atoms. Most metals' empty p shells aren't projected on, so their neighbours' counts and shares take in part of that weight.", "The d shells of La and Y are wide enough to take in part of the neighbours' states, so their weight in the filled states and at the Fermi level can be too high.", "The f shell of La is empty in the free atom, so its count is mixed in from other states, and its weight in the filled states and at the Fermi level depends much on the projection."], "values": {"filled_shells": {"La 5d": {"electrons_per_atom": 2.5, "centre_eV": -0.89, "lower_mark_eV": -1.9, "upper_mark_eV": -0.2}, "La 4f": {"electrons_per_atom": 0.1, "centre_eV": -0.49, "lower_mark_eV": -1.4, "upper_mark_eV": -0.1}, "Y 4d": {"electrons_per_atom": 2.1, "centre_eV": -1.65, "lower_mark_eV": -3.8, "upper_mark_eV": -0.2}, "Cu 3d": {"electrons_per_atom": 9.7, "centre_eV": -3.19, "lower_mark_eV": -3.5, "upper_mark_eV": -2.7}}, "states_at_the_fermi_level_per_eV_per_atom": 0.95, "mean_states_per_eV_per_atom_in_ranges_from_the_fermi_level": {"−1.5 to 0 eV": 0.86, "−0.3 to 0 eV": 0.86, "0 to 0.3 eV": 1.0, "0 to 1.5 eV": 1.09}, "shares_at_the_fermi_level_percent": {"Y 4d": 49, "La 5d": 28, "Cu 3d": 4, "La 4f": 3, "the rest": 16}, "states_at_the_fermi_level_per_eV_per_atom_of_its_element": {"La 5d": 1.57, "La 4f": 0.17, "Y 4d": 0.94, "Cu 3d": 0.1}}, "structure": {"cell": {"a": 3.494, "c": 12.604}, "sites": [["La", "1a", 0, 0, 0], ["Y", "1d", 0.5, 0.5, 0.5], ["Y", "2h", 0.5, 0.5, 0.2308], ["Cu", "2g", 0, 0, 0.3606]], "relaxed_in": "r²SCAN", "starting_structure": "a calculated one from the Alexandria database"}, "ground_state": {"method": "r²SCAN", "program": "our DFT code", "energy_above_hull_meV_per_atom": 37, "magnetic_order": "none"}, "notes_on_the_results": {"notes": ["Within 1.5 eV of the Fermi level the density of states, per eV and atom and averaged over about 0.1 eV, is highest (1.40) at +0.70 eV. Within 1.5 eV of the Fermi level it is lowest (0.67) at −1.20 eV."]}, "run_times": {"this_property": ["Our DFT code, r²SCAN single point with density of states (6 atoms, 300 k-points, 2,166-point k-mesh for the density of states): 38 s on 4 vCPUs (AMD EPYC)."]}}